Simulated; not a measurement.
{"formula": "Sr4PtO6", "space_group": "R-3c", "property": "band gap", "method": {"name": "HSE06, without phonons or spin–orbit coupling, but for the values that name the coupling", "program": "dft", "known_error": "We have no test on such crystals, and in our tests on nine compounds of Pd, Pt or Ir without moments, none an oxide, fluoride or chloride, HSE06 missed the measured gap by 0.3 eV on average, either way."}, "notes": ["If this gap lies between the filled and the empty d levels of Pt, excitations within that shell can absorb light far below it.", "The change that spin–orbit coupling makes to the gap is from HSE06 made self-consistent with it."], "values": {"band_gap_eV": 3.96, "gap_type": "direct", "valence_top_at": "Γ", "conduction_bottom_at": "Γ", "least_direct_gap_eV": 3.96, "band_gap_with_spin_orbit_eV": 3.93, "least_direct_gap_with_spin_orbit_eV": 3.93}, "structure": {"cell": {"a": 9.748, "c": 11.912}, "sites": [["Sr", "6a", 0, 0, 0.25], ["Sr", "18e", 0.3679, 0, 0.25], ["Pt", "6b", 0, 0, 0], ["O", "36f", 0.0273, 0.1852, 0.4]], "relaxed_in": "r²SCAN", "starting_structure": "a measured one from the Crystallography Open Database"}, "ground_state": {"method": "r²SCAN", "program": "dft", "energy_above_hull_meV_per_atom": 0, "band_gap_eV": 2.66, "band_gap_with_spin_orbit_eV": 2.62, "magnetic_order": "none"}, "run_times": {"this_property": ["HSE06 single point with band energies (22 atoms, 32 k-points, bands at 1 k-point): 54 s on 16 vCPUs (AMD EPYC).", "HSE06 single point (22 atoms, 3×3×3 k-mesh): 21 s on 16 vCPUs (AMD EPYC).", "HSE06+SOC single point (22 atoms, 3×3×3 k-mesh): 6.5 min on 16 vCPUs (Intel Xeon).", "Together these used 2.1 vCPU-hours."]}}